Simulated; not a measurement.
{"formula": "Zr2IrPt", "space_group": "Pmc2_1", "property": "Mössbauer parameters", "of": {"nucleus": "193Ir"}, "method": {"name": "r²SCAN", "program": "dft", "known_error": "These runs use's own PAW data, which differ from the ground state's."}, "notes": ["Spin–orbit coupling is left out, which can move the gradients at and beside Ir and Pt. In our tests it moved some heavy elements' by next to nothing, and Bi's in Bi₂Se₃ by over half."], "structure": {"cell": {"a": 4.377, "b": 5.435, "c": 6.314}, "sites": [["Zr", "2a", 0, 0.1151, 0], ["Zr", "2b", 0.5, 0.3956, 0.353], ["Ir", "2a", 0, 0.4193, 0.6315], ["Pt", "2b", 0.5, 0.0884, 0.7197]], "relaxed_in": "r²SCAN", "starting_structure": "a guess, made by putting other elements into another crystal's structure, and relaxing or resizing it with learned potentials"}, "values": {"sites": {"Ir": {"isomer_shift_mm_per_s": 1.9, "quadrupole_splitting_mm_per_s": 2.65, "Vzz_1e21_V_per_m2": 17.2, "asymmetry": 0.02, "Vzz_axis": "at 85° to its shortest bond (to Zr)"}}}, "ground_state": {"method": "r²SCAN", "program": "dft", "energy_above_hull_meV_per_atom": 8, "magnetic_order": "none"}, "notes_on_the_results": {"notes": ["The parameters are for atoms at rest. Velocities are for the γ ray of 73 keV. The splitting has the sign of eQVzz, for the ground level's tabulated quadrupole moment Q of +751 mb (Stone, IAEA, INDC(NDS)-0833, 2021).", "By Löwdin's projections in the DFT code, Ir's d orbitals hold 8.05 electrons, and dxy + dx²−y² − (dxz + dyz)/2 − dz² is −0.03, with z along the axis of Vzz. These counts move charge from anions to cations, so they compare only between sites with like neighbours, and to about 0.03 electron. A positive imbalance makes Vzz more positive, but uneven p orbitals, which aren't counted, often outweigh it.", "The isomer shift is against Ir metal, from the density at the nucleus by a straight line that is fitted to the measured shifts of 7 sites. So few sites make the known error itself unsure, and five of them are complex ions, which we calculated in salts of our own choice."]}, "run_times": {"this_property": ["r²SCAN single point with electric field gradients (8 atoms, 2,574 k-points): 97 s on 4 vCPUs (Intel Xeon).", "r²SCAN single point with electric field gradients on a coarser k-mesh as a check (8 atoms, 1,260 k-points): 48 s on 4 vCPUs (Intel Xeon).", "r²SCAN single point (8 atoms, 588 k-points): 56 s on 4 vCPUs (AMD EPYC).", "Together these used 13 vCPU-minutes."]}}